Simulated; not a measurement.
{"formula": "SnSO4", "space_group": "P-1", "property": "phonon spectrum", "method": {"name": "harmonic phonons by finite displacements in r²SCAN+rVV10", "program": "The DFT code for the forces and phonopy 4.13 for the interpolation, with our own scripts for the force constants and sums", "known_error": "In our tests of r²SCAN on insulators without moments, the highest optical frequency at Γ, without any longitudinal shift, was typically 1.3% from the measured one (91 crystals) and the entropy at 298 K 1.2% (62), with nine in ten within about 6 and 4%, but one soft polar mode was 30% too low."}, "notes": ["The force constants are from frozen waves at 8 distinct wavevectors, on a superlattice that is at least 9 Å across. One further wave was calculated apart, and the interpolation doesn't use it.", "The LO–TO splitting is from Born charges and ε∞ found by perturbation theory with r²SCAN.", "The optical frequencies at Γ are without the shift of the longitudinal modes.", "The sums over the modes are given whether or not the crystal survives to each temperature, and leave out anharmonicity and thermal expansion.", "An instability between the calculated wavevectors could be missed, as could a weak one to a uniform strain.", "The Debye temperature is that of a Debye spectrum with the same mean frequency, and can lie far from the usual one, which rests on the sound waves.", "The dispersion's lines are in the reciprocal axes of the conventional cell, and run from Γ up to the wave that doubles the primitive cell. A point with * is interpolated, which is least sure for the lowest branches, and can make a real mode imaginary. At ζ = 0 the longitudinal modes have their shift for that direction. On a superlattice under 10 Å across, a low mode with * can be off by half or more, as one was in our test of HfVGe. Here the interpolation may well make the lowest modes too soft.", "Wavevectors q are in the reciprocal axes of the conventional cell.", "The values leave out spin–orbit coupling.", "The remaining notes are on the crystal's structure and ground state.", "The gap in r²SCAN+rVV10 is typically 20 to 30% too narrow, by our tests."], "caution": "Some of these results are doubtful; see the notes after them.", "structure": {"cell": {"a": 4.79, "b": 4.966, "c": 7.246, "alpha": 96.71, "beta": 100.67, "gamma": 88.03}, "sites": [["Sn", "2i", 0.2298, 0.6949, 0.6991], ["S", "2i", 0.257, 0.8122, 0.191], ["O", "2i", 0.0346, 0.1766, 0.7708], ["O", "2i", 0.2642, 0.6764, 0.9999], ["O", "2i", 0.359, 0.0962, 0.2096], ["O", "2i", 0.4431, 0.6576, 0.3305]], "relaxed_in": "r²SCAN+rVV10", "starting_structure": "a calculated one from the Materials Project"}, "values": {"has_imaginary_modes": false, "highest_frequency_cm-1": 1251, "optical_frequencies_at_gamma_cm-1": [49, 60, 79, 80, 96, 101, 114, 119, 130, 154, 161, 177, 195, 202, 239, 406, 417, 452, 454, 568, 575, 594, 613, 624, 629, 992, 1000, 1038, 1040, 1083, 1085, 1113, 1139], "highest_longitudinal_frequency_at_gamma_cm-1": 1249, "frequencies_at_zone_boundary_cm-1": {"q = (0, 0, 1/2)": [30, 37, 41, 53, 55, 76, 88, 95, 95, 110, 125, 135, 157, 171, 190, 205, 242, 258, 408, 415, 451, 456, 569, 574, 595, 613, 624, 629, 994, 1000, 1038, 1042, 1084, 1096, 1116, 1246], "q = (1/2, 0, 0)": [40, 46, 65, 70, 71, 84, 95, 102, 120, 129, 152, 159, 175, 185, 196, 203, 233, 258, 413, 422, 437, 453, 574, 576, 597, 602, 629, 631, 994, 999, 1036, 1037, 1083, 1102, 1160, 1182], "q = (0, 1/2, 0)": [45, 56, 58, 75, 77, 83, 94, 118, 126, 144, 149, 161, 180, 185, 209, 215, 233, 266, 412, 418, 443, 447, 571, 571, 595, 606, 629, 635, 994, 996, 1058, 1078, 1090, 1094, 1109, 1183], "q = (1/2, 0, 1/2)": [47, 48, 53, 58, 77, 89, 103, 105, 125, 130, 150, 155, 177, 179, 208, 227, 246, 266, 410, 425, 437, 454, 570, 573, 594, 603, 628, 629, 996, 999, 1034, 1038, 1080, 1108, 1154, 1205], "q = (1/2, 1/2, 0)": [48, 61, 65, 66, 67, 83, 104, 118, 132, 134, 138, 153, 159, 172, 188, 197, 212, 228, 399, 424, 454, 461, 569, 574, 606, 606, 633, 635, 993, 993, 1057, 1067, 1080, 1084, 1126, 1136], "q = (1/2, 1/2, 1/2)": [50, 63, 68, 71, 84, 85, 97, 120, 120, 135, 142, 150, 161, 172, 209, 217, 231, 233, 402, 421, 451, 458, 570, 574, 594, 608, 633, 636, 993, 993, 1056, 1059, 1092, 1093, 1131, 1142], "q = (0, 1/2, 1/2)": [53, 53, 59, 61, 84, 92, 101, 121, 128, 134, 149, 162, 178, 186, 217, 239, 255, 257, 413, 415, 444, 445, 570, 571, 591, 603, 625, 636, 994, 996, 1056, 1060, 1095, 1110, 1151, 1155]}, "dispersion_cm-1": {"(ζ, 0, 0)": {"ζ = 0": [0, 0, 0, 49, 60, 79, 91, 96, 114, 118, 119, 130, 154, 161, 177, 198, 239, 265, 408, 417, 452, 454, 575, 579, 594, 613, 629, 629, 999, 1000, 1038, 1040, 1085, 1113, 1130, 1188], "ζ = 1/4*": [29, 38, 48, 56, 79, 81, 93, 104, 110, 123, 141, 153, 159, 164, 186, 200, 238, 261, 411, 420, 443, 455, 574, 578, 595, 608, 628, 631, 997, 1000, 1037, 1039, 1085, 1107, 1143, 1187], "ζ = 1/2": [40, 46, 65, 70, 71, 84, 95, 102, 120, 129, 152, 159, 175, 185, 196, 203, 233, 258, 413, 422, 437, 453, 574, 576, 597, 602, 629, 631, 994, 999, 1036, 1037, 1083, 1102, 1160, 1182]}, "(0, ζ, 0)": {"ζ = 0": [0, 0, 0, 49, 60, 79, 96, 100, 114, 119, 130, 154, 160, 177, 186, 196, 239, 254, 408, 417, 452, 454, 570, 575, 594, 613, 629, 635, 993, 1000, 1040, 1078, 1085, 1106, 1113, 1187], "ζ = 1/4*": [17, 42, 56, 65, 73, 77, 91, 109, 124, 132, 145, 158, 164, 186, 189, 204, 238, 260, 410, 417, 447, 451, 570, 573, 595, 610, 628, 636, 991, 1000, 1050, 1081, 1082, 1101, 1112, 1185], "ζ = 1/2": [45, 56, 58, 75, 77, 83, 94, 118, 126, 144, 149, 161, 180, 185, 209, 215, 233, 266, 412, 418, 443, 447, 571, 571, 595, 606, 629, 635, 994, 996, 1058, 1078, 1090, 1094, 1109, 1183]}, "(0, 0, ζ)": {"ζ = 0": [0, 0, 0, 49, 60, 79, 84, 96, 102, 114, 119, 130, 154, 171, 177, 196, 239, 267, 406, 417, 453, 454, 568, 575, 600, 613, 624, 629, 993, 1000, 1040, 1044, 1085, 1093, 1113, 1246], "ζ = 1/4*": [16, 23, 35, 46, 61, 78, 86, 95, 100, 112, 121, 132, 155, 171, 184, 202, 240, 263, 407, 416, 452, 455, 569, 574, 597, 613, 624, 629, 993, 1000, 1039, 1043, 1084, 1095, 1114, 1246], "ζ = 1/2": [30, 37, 41, 53, 55, 76, 88, 95, 95, 110, 125, 135, 157, 171, 190, 205, 242, 258, 408, 415, 451, 456, 569, 574, 595, 613, 624, 629, 994, 1000, 1038, 1042, 1084, 1096, 1116, 1246]}}, "density_of_states": {"bin_width_cm-1": 100, "percent_of_modes": [19, 22, 10, 0, 11, 8, 9, 0, 0, 5, 9, 7, 1]}, "mean_frequency_cm-1": 452, "mean_frequency_by_element_cm-1": {"Sn": 104, "S": 675, "O": 484}, "debye_temperature_of_the_mean_frequency_K": 868, "widest_gap_cm-1": 347, "branch_groups": [{"branches": 18, "range_cm-1": [0, 274], "kinetic_energy_percent": {"O": 56, "Sn": 33, "S": 10}}, {"branches": 2, "range_cm-1": [399, 425], "kinetic_energy_percent": {"O": 99}}, {"branches": 2, "range_cm-1": [437, 461], "kinetic_energy_percent": {"O": 99}}, {"branches": 2, "range_cm-1": [566, 582], "kinetic_energy_percent": {"O": 77, "S": 23}}, {"branches": 4, "range_cm-1": [589, 644], "kinetic_energy_percent": {"O": 75, "S": 25}}, {"branches": 2, "range_cm-1": [991, 1002], "kinetic_energy_percent": {"O": 96}}, {"branches": 6, "range_cm-1": [1034, 1251], "kinetic_energy_percent": {"O": 57, "S": 43}}], "zero_point_energy_meV_per_atom": 84.1, "vibrational_free_energy_meV_per_atom": {"50 K": 84, "100 K": 80, "200 K": 67, "298 K": 47, "600 K": -46, "1000 K": -222}, "vibrational_entropy_J_per_K_mol_atoms": {"50 K": 3.3, "100 K": 8.4, "200 K": 16.5, "298 K": 22.6, "600 K": 36.2, "1000 K": 47.8}, "isochoric_heat_capacity_J_per_K_mol_atoms": {"50 K": 5.2, "100 K": 9.4, "200 K": 14.0, "298 K": 16.9, "600 K": 21.7, "1000 K": 23.6}, "isochoric_specific_heat_at_298_K_J_per_g_K": 0.473, "mean_on_site_force_constant_N_per_m": {"Sn": 119, "S": 1186, "O": 342}, "rms_displacement_along_one_axis_at_298_K_Å": null, "rms_displacement_along_one_axis_at_0_K_Å": null, "rms_displacement_by_axis_at_298_K_Å": null}, "measured": ["Measured on SnSO4 (Pnma): standard entropy 33.12 cal/(mol K) (298 K).", "Measured on SnSO4 (Pnma): standard entropy 33.12 cal/(mol K), or 23.1 J/(K·mol of atoms) (298 K).", "Measured on SnSO4 (Pnma): standard entropy 138.3 J/(mol K) (298.15 K)."], "ground_state": {"method": "r²SCAN+rVV10", "program": "dft", "energy_above_hull_meV_per_atom": 72, "magnetic_order": "none"}, "notes_on_the_results": {"notes": ["No mode is imaginary at the wavevectors that were calculated. Between them the interpolation dips to 17i cm⁻¹ in a few modes, which is probably its own error. Calculated directly at q = (1/6, −1/6, 0), where it gave 13i, the lowest mode is 28 cm⁻¹. At its other dips, calculated directly, the lowest mode is 18 cm⁻¹ at q = (1/8, 1/8, 0).", "The zone's boundary is listed only where a wave doubles the cell. The softest mode there has 54% of its kinetic energy on Sn, 31% on O and 16% on S.", "The displacements are unsettled and may be far off, and the sums at 50 to 200 K are less sure than the rest, since they rest on the longest waves, which the interpolation makes too soft.", "The remaining notes are on the crystal's structure and ground state.", "The crystal's relaxation began in space group P-1 with 24 atoms in the primitive cell, and ended within 0.03 Å of a smaller cell in that group.", "Another structure of this formula, a measured one (COD 2106908) in space group Pnma, lies 18 meV per atom below the crystal."]}, "run_times": {"this_property": ["r²SCAN+rVV10 single point, 39 runs (12 atoms): from 13 s (72 k-points) to 26 s (96 k-points) on 4 vCPUs (AMD EPYC), summing to 15 min.", "r²SCAN+rVV10 single point, 162 runs: from 9 s (24 atoms, 48 k-points) to 55 s (96 atoms, 12 k-points) on 16 vCPUs (AMD EPYC), summing to 50 min.", "r²SCAN DFPT permittivity and Born charges with their ground state (12 atoms, 60 k-points, further k-points of its own for the field's response): 14 s on 16 vCPUs (AMD EPYC).", "phonopy, phonon spectrum and thermal properties from given force constants (12 atoms): 14 s on 4 vCPUs (Intel Xeon).", "phonopy, phonon density of states from given force constants (12 atoms): 6 s on 4 vCPUs (Intel Xeon).", "phonopy, phonon dispersion from given force constants (12 atoms): 2 s on 4 vCPUs (AMD EPYC).", "Together these used 14 vCPU-hours."]}}